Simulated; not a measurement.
{"formula": "MgFe2O4", "space_group": "Imma", "property": "the gap and the moments in HISS, a hybrid with two range separations", "method": {"name": "a middle-range hybrid, starting from the crystal as relaxed in r²SCAN+U (U = 2.5 eV on Fe)", "program": "dft", "run_in": "HISS", "in_general": "HISS has exact exchange only at middle range (Lucero et al., 2012). Spin–orbit coupling and zero-point motion are left out. Allowing for those, in our tests it usually beat HSE06 in main-group semiconductors above 1.5 eV (tetrahedral ones mostly within 0.3), copper and silver halides, and wide-gap ionic crystals, though there it stays too narrow. Narrower gaps were too wide, and transition-metal oxides' by up to 3 eV. The DFT code gives the levels and the moments, and our own scripts find the band edges among them.", "caveats": ["The authors of HISS fitted its three parameters partly to the band gaps of a small set of solids, and this crystal may have been among them.", "The real crystal is a cubic spinel that is mostly inverse, with Mg and Fe mixed on the octahedral sites. This is an ordered model of the wholly inverse one, in Imma, whose a and b axes lie at 45° to the cube's."]}, "notes": ["The DFT code calculated the crystal as relaxed in r²SCAN+U, with no atom moved and in its magnetic order, in HISS, which has exact exchange only at middle range, on PBE: at most 36%, where two electrons are 0.8 Å apart, and none where they meet or are far apart."], "structure": {"cell": {"a": 5.928, "b": 5.93, "c": 8.367}, "sites": [["Mg", "4a", 0, 0, 0], ["Fe", "4c", 0.25, 0.25, 0.25], ["Fe", "4e", 0, 0.25, 0.6194], ["O", "8h", 0, 0.0133, 0.2483], ["O", "8i", 0.2406, 0.25, 0.0117]], "relaxed_in": "r²SCAN+U (U = 2.5 eV on Fe)", "starting_structure": "a guess, made by putting its elements into the structure of NiFe2O4 from the Materials Project"}, "values": {"band_gap_by_HISS_in_eV": 3.72, "excess_of_the_least_direct_gap_over_the_band_gap_by_HISS_in_eV": 0.42}, "notes_on_the_results": {"notes": ["Band gap (HISS): 3.72 eV, from the top of the valence bands at Γ in the spin of the positive moments to the bottom of the conduction bands at Γ in the other. The least direct gap within one spin is 4.14 eV, at Γ. r²SCAN+U's own gap is 1.83 eV, and its least direct gap within one spin is 2.28 eV.", "Moments in HISS: Fe1 4.06 (3.94 before), Fe2 3.90 (3.78 before) μB, with a net moment of 0.00 μB per formula unit."]}, "run_times": {"this_calculation": ["HISS single point with band energies (14 atoms, 48 k-points, bands at 1 k-point, spin-polarised): 12 min on 16 vCPUs (AMD EPYC)."]}}